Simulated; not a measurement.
{"formula": "Ag4BrF3", "space_group": "Cmmm", "property": "Bader charges", "method": {"name": "r²SCAN, with Bader's analysis of the density", "program": "our DFT code", "known_error": "In our tests on over 100 crystals, our DFT code's and VASP's mean charges of an element differed by 0.01 e in the median, and by about 0.3 e at most, in perchlorates, where our DFT code's match a calculation with all the electrons."}, "notes": ["A Bader charge is not an oxidation state: in a salt it's usually smaller, and in an alloy it also counts how the atoms share the space.", "Our own script averages the atoms' charges, and gives any maximum of the density on a bond between two like atoms of a non-metal or metalloid to those atoms.", "Electrons between the atoms, as in an electride, count as an atom's unless the density has a maximum there.", "The remaining notes are on the crystal's structure and ground state.", "r²SCAN puts Cu's and Ag's filled d levels too high, so such a compound's gap is typically 1 to 2 eV too narrow, and can close."], "structure": {"cell": {"a": 6.872, "b": 10.062, "c": 3.894}, "sites": [["Ag", "4g", 0.2169, 0, 0], ["Ag", "4j", 0, 0.2348, 0.5], ["Br", "2c", 0.5, 0, 0.5], ["F", "2d", 0, 0, 0.5], ["F", "4e", 0.25, 0.25, 0]], "relaxed_in": "r²SCAN", "starting_structure": "a calculated one from the Alexandria database"}, "values": {"mean_charges_e": {"Ag": 0.68, "Br": -0.44, "F": -0.76}, "mean_basin_volumes_Å3": {"Ag": 18.2, "Br": 24.3, "F": 12.5}}, "ground_state": {"method": "r²SCAN", "program": "our DFT code", "energy_above_hull_meV_per_atom": 36, "magnetic_order": "none"}, "run_times": {"this_property": ["Our DFT code, r²SCAN single point with Bader charges (8 atoms, 672 k-points): 34 s on 4 vCPUs (Intel Xeon)."]}}